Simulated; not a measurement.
{"formula": "Sr4Ga(CN2)N3", "space_group": "P2_1/c", "property": "surface energy and band edges", "of": {"face": "(0 1 0)", "termination": "Ga, with half a plane of N at 0.12 Å and Sr at 0.34 Å beneath it as cut"}, "method": {"name": "r²SCAN on a slab", "program": "dft"}, "notes": ["The cut isn't flat, but goes round some atoms.", "The cut breaks 20.1 Sr–N (2.59 to 3.18 Å), 2.0 Ga–N (1.89 Å) and 2.0 Sr–C (2.89 Å) bonds per nm², for the two new faces together.", "The slab is bare and stoichiometric. A learned potential (PET-OMat) chose its cut and starting positions, from which r²SCAN relaxed it, with its middle held.", "The remaining notes are on the crystal's structure and ground state.", "The gap in r²SCAN is typically 20 to 30% too narrow, by our tests."], "caution": "Some of these results are doubtful; see the notes after them.", "structure": {"cell": {"a": 13.493, "b": 7.43, "c": 7.439, "beta": 97.99}, "sites": [["Sr", "4e", 0.0189, 0.2487, 0.4943], ["Sr", "4e", 0.1799, 0.5286, 0.7834], ["Sr", "4e", 0.3293, 0.1562, 0.6666], ["Sr", "4e", 0.3541, 0.6795, 0.5156], ["Ga", "4e", 0.1445, 0.5165, 0.2911], ["C", "4e", 0.4536, 0.0527, 0.2956], ["N", "4e", 0.0039, 0.5052, 0.2568], ["N", "4e", 0.2186, 0.6538, 0.1414], ["N", "4e", 0.2226, 0.1406, 0.9571], ["N", "4e", 0.3773, 0.0048, 0.3564], ["N", "4e", 0.4757, 0.6055, 0.2775]], "relaxed_in": "r²SCAN", "starting_structure": "a measured one from the Crystallography Open Database", "slab": {"atoms": 88, "thickness_A": 14.9, "surface_cell": {"a": 7.44, "b": 13.49, "gamma": 98.0}}}, "values": {"surface_energy_J_per_m2": null, "ionisation_energy_eV": null, "electron_affinity_eV": null}, "ground_state": {"method": "r²SCAN", "program": "dft", "energy_above_hull_meV_per_atom": 0, "magnetic_order": "none"}, "notes_on_the_results": {"notes": ["More than 3.5 Å below the face, neighbouring atoms move 0.5 Å against each other as the slab relaxes, so it may no longer be a piece of this crystal. So its figures are unreliable, and none is given as a value."], "on_the_method": {"known_error": "None applies, since it gives no value."}}, "run_times": {"this_property": ["The learned potential PET-OMat, first guess at the structure, which DFT may not use (44 atoms): 15 s on 4 vCPUs (AMD EPYC).", "The learned potential PET-OMat, screening and relaxations of candidate slabs, 5 runs: from 3.9 min (at most 128 atoms, 1 face) to 25 min (at most 200 atoms, 8 faces) on 16 vCPUs (AMD EPYC), summing to 52 min.", "r²SCAN relaxation in a fixed cell, 9 runs (cell with vacuum): from 29 s (44 atoms, 9 k-points, 6 steps) to 2.4 min (132 atoms, 6 k-points, 7 steps) on 16 vCPUs (AMD EPYC), summing to 14 min.", "r²SCAN single point, 17 runs: from 12 s (44 atoms, 24 k-points) to 2.6 min (132 atoms, 12 k-points, cell with vacuum) on 16 vCPUs (AMD EPYC), summing to 14 min.", "r²SCAN single point (44 atoms, 4 k-points, cell with vacuum): 34 s on 4 vCPUs (AMD EPYC).", "r²SCAN single point with band energies, 4 runs (cell with vacuum): from 92 s (88 atoms, 9 k-points, bands at 16 k-points) to 6.2 min (132 atoms, 12 k-points, bands at 17 k-points) on 16 vCPUs (AMD EPYC), summing to 15 min.", "r²SCAN single point with band energies, 2 runs (44 atoms, 12 k-points, bands at 1 k-point): 28 to 46 s each on 4 vCPUs (AMD EPYC).", "HSE06 single point with band energies (44 atoms, 12 k-points, bands at 1 k-point): 35 s on 32 vCPUs (AMD EPYC).", "HSE06 single point, 4 runs (cell with vacuum): from 53 s (44 atoms, 4 k-points) to 9.0 min (88 atoms, 6 k-points) on 16 vCPUs (AMD EPYC), summing to 17 min.", "Together these used 30 vCPU-hours.", "These runs were for 5 cuts of its faces together."]}}